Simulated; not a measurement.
{"formula": "Al2Se3", "space_group": "Cc", "property": "point defect", "of": {"defect": "Br on Se's site", "site": ["Se", "4a", 0.1352, 0.4152, 0.3644]}, "method": {"name": "HSE06 supercell at one k-point, with the atoms held where r²SCAN+rVV10 left them after a search in PBEsol, and corrected for its size", "program": "VASP 6.6.1, with our DFT code for the band gap and the permittivities, and pydefect 0.10.1 for the correction"}, "notes": ["Charges from +1 to −1 were calculated, in a supercell of 50 atoms whose images lie 10.8 Å apart. There, at one mean-value k-point, away from Γ, VASP relaxed 14 defect structures with PBEsol, and then, with r²SCAN+rVV10, the best at each charge that the defect held. A relaxation stops, often at its first step in the second functional, once it is predicted to gain under 4 meV more in the first or 8 meV in the second, and that gain is counted. One that runs out of steps may have up to 50 meV left. The size correction (after Kumagai and Oba) uses a static permittivity of 7.6 to 8.9 by axis. Of three sites it is on the one that is lowest at a charge of +1, by 0.68 and 0.72 eV in PBEsol. Its other charges were started only there, and on another site its levels may differ.", "Only the nearest neighbours are listed, so longer bonds may be left out.", "The remaining notes are on the crystal's structure and ground state.", "A crystal with this formula and space group has been made, but this one began from another, predicted structure, and needn't have the same arrangement of atoms.", "The gap in r²SCAN+rVV10 is typically 20 to 30% too narrow, by our tests."], "caution": "Some of these results are doubtful; see the notes after them.", "structure": {"cell": {"a": 6.68, "b": 11.725, "c": 6.656, "beta": 108.64}, "sites": [["Al", "4a", 0, 0.0847, 0], ["Al", "4a", 0.0314, 0.2525, 0.5026], ["Se", "4a", 0.1352, 0.4152, 0.3644], ["Se", "4a", 0.1457, 0.2542, 0.8877], ["Se", "4a", 0.1586, 0.0792, 0.3837]], "relaxed_in": "r²SCAN+rVV10", "starting_structure": "a calculated one from the Alexandria database"}, "values": {"host_band_gap_eV": 2.97, "stable_charges": [1, -1], "transition_levels": [{"charges": "+1/-1", "above_valence_band_eV": 2.32, "below_conduction_band_eV": 0.65}]}, "ground_state": {"method": "r²SCAN+rVV10", "program": "our DFT code", "energy_above_hull_meV_per_atom": 5, "magnetic_order": "none"}, "notes_on_the_results": {"notes": ["VASP then ran HSE06 on four of the defect's structures and on the perfect cell, with the atoms held. Those are the states that were stable in r²SCAN or might become so, and the hybrid hasn't tested any other charge. The valence-band top is the perfect cell's highest level, moved by r²SCAN's step from its k-point to the true top, and the gap of 3.0 eV is HSE06's by our DFT code.", "As the Fermi level rises through the gap, the defect's charge goes from +1 to −1. (+1/−1) lies 2.32 eV above the valence-band top and 0.65 eV below the conduction-band bottom. It takes more than one electron at once (negative U), and there the charge 0 lies 0.20 eV higher.", "Counting from the valence-band top, the study from r²SCAN+rVV10's energies, in the same gap, has (+1/−1) at 2.28 eV.", "At a charge of +1, it has 2 Al at 2.43 Å, where Se had 2 Al at 2.31 Å. At a charge of −1, it has 1 Al at 2.28 Å, where Se had 2 Al at 2.31 Å (of which 1 Al is now 3.54 Å away), and one Al atom has moved 1.2 Å away from the defect's site.", "HSE06 often makes so wide a gap too narrow, by a few tenths of an eV or, in the widest, by over 2 eV, so levels may lie further from one edge or both than is given, and one just inside the true gap may be missed.", "The remaining notes are on the crystal's structure and ground state.", "The crystal lies 5 meV per atom above another structure of this formula, one built by analogy with a form of GaCrSe₃, in space group Pnma."], "on_the_method": {"known_error": "Twenty donors' levels were 0.13 eV from measured ones on average, but the eight deeper than 0.1 eV were 0.3 off and the worst 1.2."}}, "run_times": {"this_property": ["Our DFT code, r²SCAN single point, 2 runs (10 atoms): 12 s (36 k-points) and 28 s (180 k-points) on 4 vCPUs (AMD EPYC).", "Our DFT code, r²SCAN single point with band energies (10 atoms, 36 k-points, bands at 97 k-points): 10 s on 16 vCPUs (AMD EPYC).", "Our DFT code, r²SCAN single point with band energies, 2 runs (10 atoms): 12 s (36 k-points, bands at 11 k-points) and 21 s (80 k-points, bands at 4 k-points) on 4 vCPUs.", "Our DFT code, HSE06 single point (10 atoms, 36 k-points): 47 s on 16 vCPUs (Intel Xeon).", "Our DFT code, r²SCAN DFPT Γ-point phonons, permittivity and Born charges with their ground state (10 atoms, 4×4×4 k-mesh, further k-points of its own for the field's response): 72 s on 16 vCPUs (Intel Xeon).", "pydefect, finite-size charge corrections, 18 runs: 2 to 3 s each on 4 vCPUs (AMD EPYC), summing to 44 s.", "Its runs, timed or not, include those on the perfect crystal, and the semilocal search for the defect's structures."]}}